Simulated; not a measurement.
{"formula": "Cu3SbSe4", "space_group": "I-42m", "property": "relaxed structure and ground state", "method": {"name": "PBE+D3", "program": "dft", "in_general": "The crystal is relaxed with density functional theory in a plane-wave PAW code, using PBE+D3, with spin. That is PBE, a GGA functional, with the D3(BJ) correction for dispersion forces. DFT starts from a learned potential's guess (PET-MAD or PET-OMat) where that lies near the starting structure, and from the starting structure too where the guess goes far. A few collinear magnetic orders are tried wherever a moment survives, and the relaxation keeps the starting symmetry unless such an order lowers it. All this is at 0 K, for perfectly ordered crystals, without zero-point energy, spin–orbit coupling or a Hubbard U."}, "structure": {"cell": {"a": 5.646, "c": 11.216}, "sites": [["Cu", "2a", 0, 0, 0], ["Cu", "4d", 0, 0.5, 0.25], ["Sb", "2b", 0, 0, 0.5], ["Se", "8i", 0.2312, 0.2312, 0.1348]], "relaxed_in": "PBE+D3", "starting_structure": "a measured one from the Crystallography Open Database", "before_relaxation": {"space_group": "I-42m", "cell": {"a": 5.661, "c": 11.28}, "sites": [["Cu", "2a", 0, 0, 0], ["Cu", "4d", 0, 0.5, 0.25], ["Sb", "2b", 0, 0, 0.5], ["Se", "8i", 0.2421, 0.2421, 0.1313]]}}, "values": {"volume_Å3_per_atom": 22.35, "density_g_per_cm3": 5.84, "formation_energy_eV_per_atom": -0.111, "band_gap_eV": 0.0, "magnetic_order": "none"}, "measured": ["Measured at an unlisted temperature: a = 5.661 Å and c = 11.280 Å (Zeitschrift für Kristallographie 209, 685, 1994; COD 8104120). The relaxed volume is 1.1% smaller. In the measured cell, the relaxed fractional coordinates put every atom within 0.10 Å of its measured place."], "notes_on_the_results": {"notes": ["Relaxed Cu₃SbSe₄: space group I-42m, 8 atoms in the primitive cell, 22.35 Å³ per atom, 5.84 g/cm³", "Neighbours: Cu1 has 4 Se at 2.39 Å [CuSe₄ tetrahedron, angles 101 to 114°]. Cu2 has 4 Se at 2.38 Å [CuSe₄ tetrahedron, angles 107 to 114°]. Sb has 4 Se at 2.63 Å [SbSe₄ tetrahedron]. Se has 3 Cu (2 at 2.38 and 1 at 2.39 Å) and 1 Sb at 2.63 Å. The shortest Cu–Cu distance is 3.98 Å and Cu–Sb 3.98 Å.", "Formation energy: −0.111 eV per atom, from fcc Cu (space group Fm-3m), rhombohedral Sb (space group R-3m) and trigonal Se (space group P3_121).", "Magnetism: no moments. No lower state came from starting with parallel spins.", "Band gap (PBE+D3): none, so it is a metal. The density of states at the Fermi level, averaged over about 0.1 eV, is 0.31 per eV per atom."]}, "run_times": {"this_calculation": ["PBE+D3 single point, 5 runs (8 atoms): from 9 s (200 k-points, light settings) to 48 s (200 k-points, spin-polarised, light settings) on 4 vCPUs (Intel Xeon), summing to 2.1 min.", "PBE+D3 relaxation (8 atoms, 200 k-points, 6 steps): 73 s on 4 vCPUs (Intel Xeon).", "PBE+D3 single point with band energies (8 atoms, 245 k-points, bands at 114 k-points): 47 s on 4 vCPUs (Intel Xeon).", "s-dftd3, D3 dispersion energies at several volumes (8 atoms): 1 s on 4 vCPUs (Intel Xeon).", "Together these used 17 vCPU-minutes."]}}